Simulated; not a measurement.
{"material": "Nb₃Os on H-terminated diamond(110)", "family": "contacts to diamond", "design": {"semiconductor": "diamond", "face": "(110)", "contact": "Nb3Os", "termination": "H"}, "name": "Nb₃Os on H-terminated diamond(110)", "semiconductor": "diamond", "semiconductor_face": "(110)", "contact": "Nb3Os", "contact_structure": "relaxed from COD 1523064", "contact_space_group": "Pm-3n", "spin": "none, so any magnetic order is left out", "terminating_element": "H", "segregated_element": null, "method": "Periodic cells of alternating semiconductor and contact, each with two interfaces and its own orientation of the contact, which takes the strain. The learned potential PET-MAD chose each cell's endings and arrangement. Our DFT code then relaxed all but the semiconductor's middle in r²SCAN (PAW, 480 eV). A barrier joins r²SCAN's Fermi level to the bulk's HSE06 band edges through the electrostatic potential in that middle, with spin–orbit coupling in the valence edge. It and the interface energy are means of the cell's two interfaces. The interface energy is against the bulk semiconductor and the strained contact, whose strain energy is the learned potential's, at the chemical potentials given, which are in the middle of any range that is left free, and against the pure element for any added atoms. That with no reservoir has each cell at the potentials that favour it least, of those that the two crystals allow. A relaxation has settled once its forces are under 0.12 eV/Å and the next step promises under 0.03 eV, or once they are under 0.35 eV/Å and two steps have gained under 0.03 eV.", "check_against_measurements": {"summary": "This method failed its comparison with measurements on such contacts. Against published hole barriers of 38 contacts on bare or terminated diamond, it was 0.62 eV off (root mean square), and 0.31 eV too high on average. The difference between two contacts or terminations was 0.66 eV off, which ties with the 0.67 eV of predicting none. Compounds and interface energies are unchecked. That comparison came before terminated faces were made to keep their order, and a rerun of most of those cases was no better. The calculated gap is 5.30 eV, against a measured 5.47 (as quoted by Baumann and Nemanich, Journal of Applied Physics 83, 2072, 1998). So these values are this method's, and aren't known to be a real contact's.", "properties": {}}, "notes": ["every interface is clean and at 0 K; the search lets the outer 3 to 4 Å of each crystal mix, which for a reactive metal can take up most or all of the contact, as that may be only 11 Å thick", "the search is short and can miss the lowest arrangement, and the barriers have no image lowering or band bending", "the k-mesh is shifted to leave out the zone's centre, so states at a band's very edge aren't sampled; a negative barrier means that the Fermi level lies in the band, and its size is rough", "VASP supplied the band edges' small steps from the k-mesh to the true extrema, and the spin–orbit shift", "each face has one terminating atom for each of its outer atoms, and the search favoured arrangements that keep that layer on it under the contact"], "caution": "Some of these results are doubtful; see the notes after them.", "electron_barrier_eV": 4.7, "hole_barrier_eV": 0.59, "hse06_band_gap_eV": 5.3, "interface_energy_J_per_m2": 1.93, "interface_energy_with_no_reservoir_J_per_m2": 2.0, "values_are": "means over the cells", "cells_without_a_result": 0, "barrier_standard_error_eV": 0.14, "barrier_standard_error_is": "from these cells' scatter", "chemical_potentials_against_the_elements_eV": {"C": 0.0, "Nb": -0.2, "Os": -0.61}, "cells": [{"contact_face": "(100)", "contact_strains_percent": [3.8, -2.2], "area_angstrom2": 53.8, "formula": "C168H24Nb40Os14", "electron_barrier_eV": 4.82, "hole_barrier_eV": 0.48, "interface_energy_J_per_m2": 1.87, "k_mesh": [4, 4, 1], "largest_force_eV_per_angstrom": 0.176, "relaxation_settled": true, "thickest_mixed_layer_angstrom": 0.0, "contact_atoms": 54, "contact_atoms_over_3.6_angstrom_from_the_semiconductors": 54, "structure_from_the_learned_potential": {"lattice_angstrom": [[0.0, 7.121, 0.0], [-7.553, 0.0, 0.0], [-0.123, -1.624, 39.177]], "species": ["Nb", "Nb", "Nb", "Nb", "Os", "Os", "Nb", "Nb", "Os", "Os", "Nb", "Nb", "Nb", "Nb", "H", "H", "H", "H", "H", "H", "H", "H", "H", "H", "H", "H", "C", "C", "C", "C", "C", "C", "C", "C", "C", "C", "C", "C", "C", "C", "C", "C", "C", "C", "C", "C", "C", "C", "C", "C", "C", "C", "C", "C", "C", "C", "C", "C", "C", "C", "C", "C", "C", "C", "C", "C", "C", "C", "C", "C", "C", "C", "C", "C", "C", "C", "C", "C", "C", "C", "C", "C", "C", "C", "C", "C", "C", "C", "C", "C", "C", "C", "C", "C", "C", "C", "C", "C", "C", "C", "C", "C", "C", "C", "C", "C", "C", "C", "C", "C", "C", "C", "C", "C", "C", "C", "C", "C", "C", "C", "C", "C", "C", "C", "C", "C", "C", "C", "C", "C", "C", "C", "C", "C", "C", "C", "C", "C", "C", "C", "C", "C", "C", "C", "C", "C", "C", "C", "C", "C", "C", "C", "C", "C", "C", "C", "C", "C", "C", "C", "C", "C", "C", "C", "C", "C", "C", "C", "C", "C", "C", "C", "C", "C", "C", "C", "C", "C", "C", "C", "C", "C", "C", "C", "C", "C", "C", "C", "C", "C", "C", "C", "C", "C", "H", "H", "H", "H", "H", "H", "H", "H", "H", "H", "H", "H", "Nb", "Nb", "Nb", "Nb", "Os", "Os", "Nb", "Nb", "Os", "Os", "Nb", "Nb", "Nb", "Nb", "Nb", "Nb", "Os", "Os", "Nb", "Nb", "Nb", "Nb", "Nb", "Nb", "Os", "Os", "Nb", "Nb", "Nb", "Nb", "Nb", "Nb", "Os", "Os", "Nb", "Nb", "Nb", "Nb", "Nb", "Nb"], "cartesian_positions_angstrom": [[-5.318, 6.607, -13.292], [-1.54, 3.046, -13.292], [-3.433, 1.272, -13.293], [-7.212, 4.833, -13.291], [-4.38, 3.937, -13.266], [-0.603, 0.377, -13.264], [-2.489, 5.715, -11.783], [-6.267, 2.152, -11.781], [-4.376, 0.372, -11.006], [-0.6, 3.932, -11.001], [-5.304, 4.841, -10.845], [-3.458, 3.028, -10.849], [-7.237, 6.589, -10.839], [-1.526, 1.279, -10.839], [-1.258, 1.198, -7.816], [-6.291, 1.205, -7.808], [-7.562, 3.245, -7.803], [-2.518, 6.808, -7.805], [-1.254, 4.766, -7.811], [-0.008, 6.814, -7.81], [-3.781, 4.767, -7.803], [-2.509, 3.252, -7.808], [-6.298, 4.762, -7.8], [-5.032, 3.246, -7.809], [-3.778, 1.202, -7.804], [-5.035, 6.814, -7.805], [-6.293, 1.799, -6.889], [-7.555, 2.65, -6.885], [-1.255, 5.359, -6.892], [-3.776, 1.798, -6.886], [-1.26, 1.797, -6.892], [-2.513, 6.213, -6.887], [-5.033, 2.651, -6.889], [-5.034, 6.215, -6.89], [-7.552, 6.215, -6.887], [-2.517, 2.651, -6.89], [-6.294, 5.364, -6.883], [-3.775, 5.364, -6.885], [-6.292, 0.888, -5.66], [-7.552, 3.567, -5.66], [-5.035, 0.004, -5.662], [-2.512, 0.005, -5.659], [-1.262, 4.446, -5.665], [-5.031, 3.56, -5.659], [-1.252, 0.888, -5.663], [-7.549, 0.003, -5.659], [-3.774, 0.884, -5.66], [-2.519, 3.56, -5.661], [-3.775, 4.447, -5.661], [-6.29, 4.443, -5.663], [-2.514, 6.228, -4.404], [-5.034, 6.231, -4.405], [-7.555, 2.67, -4.405], [-6.295, 1.783, -4.403], [-1.259, 1.78, -4.404], [-5.032, 2.666, -4.402], [0.004, 6.228, -4.402], [-6.29, 5.339, -4.407], [-2.516, 2.669, -4.402], [-1.255, 5.339, -4.407], [-3.772, 1.779, -4.404], [-3.775, 5.342, -4.404], [0.0, 0.0, -3.147], [-1.259, 4.451, -3.147], [0.0, 3.561, -3.147], [-1.259, 0.89, -3.147], [-5.036, 0.0, -3.147], [-6.294, 4.451, -3.147], [-5.036, 3.561, -3.147], [-6.294, 0.89, -3.147], [-2.518, 0.0, -3.147], [-3.777, 4.451, -3.147], [-2.518, 3.561, -3.147], [-3.777, 0.89, -3.147], [-6.294, 1.78, -1.888], [0.0, 6.231, -1.888], [-6.294, 5.341, -1.888], [0.0, 2.67, -1.888], [-3.777, 1.78, -1.888], [-5.036, 6.231, -1.888], [-3.777, 5.341, -1.888], [-5.036, 2.67, -1.888], [-1.259, 1.78, -1.888], [-2.518, 6.231, -1.888], [-1.259, 5.341, -1.888], [-2.518, 2.67, -1.888], [-5.036, 3.561, -0.629], [-6.294, 0.89, -0.629], [-5.036, 0.0, -0.629], [-6.294, 4.451, -0.629], [-2.518, 3.561, -0.629], [-3.777, 0.89, -0.629], [-2.518, 0.0, -0.629], [-3.777, 4.451, -0.629], [0.0, 3.561, -0.629], [-1.259, 0.89, -0.629], [0.0, 0.0, -0.629], [-1.259, 4.451, -0.629], [-3.777, 5.341, 0.629], [-5.036, 2.67, 0.629], [-3.777, 1.78, 0.629], [-5.036, 6.231, 0.629], [-1.259, 5.341, 0.629], [-2.518, 2.67, 0.629], [-1.259, 1.78, 0.629], [-2.518, 6.231, 0.629], [-6.294, 5.341, 0.629], [-7.553, 2.67, 0.629], [-6.294, 1.78, 0.629], [-7.553, 6.231, 0.629], [-2.518, 0.0, 1.888], [-3.777, 4.451, 1.888], [-2.518, 3.561, 1.888], [-3.777, 0.89, 1.888], [0.0, 0.0, 1.888], [-1.259, 4.451, 1.888], [0.0, 3.561, 1.888], [-1.259, 0.89, 1.888], [-5.036, 0.0, 1.888], [-6.294, 4.451, 1.888], [-5.036, 3.561, 1.888], [-6.294, 0.89, 1.888], [-1.259, 1.78, 3.147], [-2.518, 6.231, 3.147], [-1.259, 5.341, 3.147], [-2.518, 2.67, 3.147], [-6.294, 1.78, 3.147], [-7.553, 6.231, 3.147], [-6.294, 5.341, 3.147], [-7.553, 2.67, 3.147], [-3.777, 1.78, 3.147], [-5.036, 6.231, 3.147], [-3.777, 5.341, 3.147], [-5.036, 2.67, 3.147], [-3.779, 0.888, 4.404], [-5.037, -0.003, 4.404], [-2.518, 0.0, 4.406], [-1.258, 4.449, 4.406], [-1.257, 0.89, 4.406], [-3.778, 4.445, 4.403], [0.001, -0.003, 4.408], [-2.517, 3.56, 4.405], [-6.294, 0.888, 4.402], [-6.294, 4.447, 4.404], [-5.036, 3.557, 4.405], [0.0, 3.556, 4.41], [-5.034, 6.232, 5.663], [-2.517, 6.231, 5.664], [-1.26, 1.781, 5.667], [-1.258, 5.34, 5.665], [-7.549, 6.228, 5.666], [-3.776, 1.778, 5.662], [-2.52, 2.673, 5.665], [-6.292, 1.774, 5.662], [-6.29, 5.336, 5.664], [-3.776, 5.34, 5.658], [-5.035, 2.667, 5.661], [0.004, 2.667, 5.668], [-1.258, 4.449, 6.921], [-2.52, 3.563, 6.924], [-0.003, 7.116, 6.926], [-1.26, 0.889, 6.924], [-6.294, 0.884, 6.92], [-0.0, 3.559, 6.923], [-2.52, 7.121, 6.92], [-3.779, 4.454, 6.919], [-3.78, 0.891, 6.92], [-5.034, 7.116, 6.924], [-6.291, 4.444, 6.92], [-5.032, 3.555, 6.918], [-1.257, 5.341, 8.182], [-2.517, 2.668, 8.182], [-3.775, 1.785, 8.181], [-2.516, 6.225, 8.178], [0.004, 6.223, 8.183], [-7.55, 2.662, 8.178], [-6.292, 5.338, 8.18], [-3.775, 5.341, 8.182], [-6.294, 1.775, 8.181], [-1.259, 1.785, 8.18], [-5.038, 2.662, 8.178], [-5.034, 6.222, 8.181], [-2.514, 0.016, 9.408], [-6.292, 4.427, 9.408], [-3.775, 0.867, 9.406], [-1.253, 4.429, 9.409], [0.003, 3.571, 9.409], [-5.031, 3.575, 9.406], [-2.515, 3.581, 9.408], [-3.774, 4.431, 9.412], [-1.257, 0.874, 9.409], [-5.035, 0.012, 9.41], [-6.294, 0.866, 9.412], [-0.001, 0.02, 9.405], [-2.519, 6.534, 10.327], [-6.284, 5.033, 10.323], [-7.55, 2.976, 10.328], [-3.771, 1.465, 10.331], [-3.779, 5.023, 10.331], [-6.302, 1.457, 10.333], [-1.251, 5.024, 10.33], [-2.513, 2.99, 10.329], [0.001, 6.547, 10.325], [-1.253, 1.474, 10.325], [-5.033, 6.534, 10.326], [-5.028, 2.975, 10.33], [-3.567, 1.409, 13.281], [-5.41, 3.221, 13.284], [-1.638, 6.784, 13.293], [-7.342, 4.972, 13.294], [-4.485, 5.88, 13.442], [-0.709, 2.32, 13.447], [-2.6, 4.095, 14.229], [-6.375, 0.538, 14.228], [-4.495, 2.314, 15.705], [-0.718, 5.874, 15.709], [-3.552, 6.769, 15.735], [-5.432, 4.982, 15.736], [-7.326, 3.208, 15.736], [-1.658, 1.422, 15.737], [-6.385, 0.53, 16.935], [-2.609, 4.091, 16.935], [-4.496, 5.874, 18.277], [-0.719, 2.313, 18.278], [-3.579, 1.398, 18.253], [-7.355, 4.958, 18.254], [-5.415, 3.228, 18.256], [-1.639, 6.788, 18.256], [-6.387, 0.534, 19.521], [-2.61, 4.094, 19.521], [-4.498, 2.314, 20.808], [-0.722, 5.874, 20.808], [-3.574, 6.789, 20.81], [-7.351, 3.228, 20.81], [-1.644, 1.402, 20.811], [-5.42, 4.963, 20.811], [-6.388, 0.532, 22.1], [-2.612, 4.093, 22.1], [-4.499, 5.874, 23.341], [-0.722, 2.314, 23.341], [-3.582, 1.398, 23.364], [-7.359, 4.959, 23.365], [-5.419, 3.228, 23.366], [-1.642, 6.789, 23.366], [-6.389, 0.534, 24.685], [-2.612, 4.095, 24.685]]}, "structure_relaxed_in_r2scan": {"lattice_angstrom": [[0.0, 7.121, 0.0], [-7.553, 0.0, 0.0], [-0.118, -1.624, 38.905]], "species": ["Nb", "Nb", "Nb", "Nb", "Os", "Os", "Nb", "Nb", "Os", "Os", "Nb", "Nb", "Nb", "Nb", "H", "H", "H", "H", "H", "H", "H", "H", "H", "H", "H", "H", "C", "C", "C", "C", "C", "C", "C", "C", "C", "C", "C", "C", "C", "C", "C", "C", "C", "C", "C", "C", "C", "C", "C", "C", "C", "C", "C", "C", "C", "C", "C", "C", "C", "C", "C", "C", "C", "C", "C", "C", "C", "C", "C", "C", "C", "C", "C", "C", "C", "C", "C", "C", "C", "C", "C", "C", "C", "C", "C", "C", "C", "C", "C", "C", "C", "C", "C", "C", "C", "C", "C", "C", "C", "C", "C", "C", "C", "C", "C", "C", "C", "C", "C", "C", "C", "C", "C", "C", "C", "C", "C", "C", "C", "C", "C", "C", "C", "C", "C", "C", "C", "C", "C", "C", "C", "C", "C", "C", "C", "C", "C", "C", "C", "C", "C", "C", "C", "C", "C", "C", "C", "C", "C", "C", "C", "C", "C", "C", "C", "C", "C", "C", "C", "C", "C", "C", "C", "C", "C", "C", "C", "C", "C", "C", "C", "C", "C", "C", "C", "C", "C", "C", "C", "C", "C", "C", "C", "C", "C", "C", "C", "C", "C", "C", "C", "C", "C", "C", "H", "H", "H", "H", "H", "H", "H", "H", "H", "H", "H", "H", "Nb", "Nb", "Nb", "Nb", "Os", "Os", "Nb", "Nb", "Os", "Os", "Nb", "Nb", "Nb", "Nb", "Nb", "Nb", "Os", "Os", "Nb", "Nb", "Nb", "Nb", "Nb", "Nb", "Os", "Os", "Nb", "Nb", "Nb", "Nb", "Nb", "Nb", "Os", "Os", "Nb", "Nb", "Nb", "Nb", "Nb", "Nb"], "cartesian_positions_angstrom": [[-5.306, 6.605, -13.094], [-1.53, 3.045, -13.094], [-3.442, 1.269, -13.094], [-7.219, 4.829, -13.094], [-4.374, 3.937, -13.022], [-0.598, 0.377, -13.021], [-2.486, 5.718, -11.596], [-6.262, 2.157, -11.596], [-4.374, 0.377, -10.72], [-0.598, 3.938, -10.718], [-5.329, 4.889, -10.617], [-3.418, 2.985, -10.616], [-7.197, 6.545, -10.614], [-1.551, 1.329, -10.614], [-1.256, 1.214, -7.831], [-6.288, 1.218, -7.83], [-7.556, 3.235, -7.834], [-2.525, 6.795, -7.832], [-1.257, 4.777, -7.829], [-0.0, 6.802, -7.835], [-3.775, 4.778, -7.828], [-2.516, 3.242, -7.827], [-6.294, 4.772, -7.826], [-5.035, 3.231, -7.827], [-3.78, 1.21, -7.825], [-5.03, 6.798, -7.824], [-6.295, 1.798, -6.903], [-7.551, 2.654, -6.906], [-1.258, 5.359, -6.902], [-3.778, 1.796, -6.899], [-1.258, 1.806, -6.9], [-2.515, 6.214, -6.905], [-5.036, 2.647, -6.898], [-5.03, 6.213, -6.897], [-7.551, 6.209, -6.905], [-2.521, 2.65, -6.901], [-6.289, 5.362, -6.899], [-3.772, 5.362, -6.899], [-6.294, 0.888, -5.672], [-7.553, 3.562, -5.672], [-5.036, 0.002, -5.666], [-2.517, 0.0, -5.672], [-1.258, 4.447, -5.671], [-5.034, 3.561, -5.67], [-1.259, 0.885, -5.675], [-7.552, 0.002, -5.675], [-3.775, 0.886, -5.668], [-2.517, 3.563, -5.671], [-3.776, 4.446, -5.673], [-6.293, 4.446, -5.672], [-2.519, 6.231, -4.406], [-5.037, 6.231, -4.404], [-7.552, 2.673, -4.407], [-6.294, 1.778, -4.408], [-1.256, 1.779, -4.409], [-5.032, 2.67, -4.405], [-0.002, 6.231, -4.408], [-6.295, 5.338, -4.408], [-2.516, 2.671, -4.407], [-1.26, 5.337, -4.408], [-3.774, 1.777, -4.406], [-3.779, 5.338, -4.408], [0.0, 0.0, -3.147], [-1.259, 4.451, -3.147], [0.0, 3.561, -3.147], [-1.259, 0.89, -3.147], [-5.036, 0.0, -3.147], [-6.294, 4.451, -3.147], [-5.036, 3.561, -3.147], [-6.294, 0.89, -3.147], [-2.518, 0.0, -3.147], [-3.777, 4.451, -3.147], [-2.518, 3.561, -3.147], [-3.777, 0.89, -3.147], [-6.294, 1.78, -1.888], [0.0, 6.231, -1.888], [-6.294, 5.341, -1.888], [0.0, 2.67, -1.888], [-3.777, 1.78, -1.888], [-5.036, 6.231, -1.888], [-3.777, 5.341, -1.888], [-5.036, 2.67, -1.888], [-1.259, 1.78, -1.888], [-2.518, 6.231, -1.888], [-1.259, 5.341, -1.888], [-2.518, 2.67, -1.888], [-5.036, 3.561, -0.629], [-6.294, 0.89, -0.629], [-5.036, 0.0, -0.629], [-6.294, 4.451, -0.629], [-2.518, 3.561, -0.629], [-3.777, 0.89, -0.629], [-2.518, 0.0, -0.629], [-3.777, 4.451, -0.629], [0.0, 3.561, -0.629], [-1.259, 0.89, -0.629], [0.0, 0.0, -0.629], [-1.259, 4.451, -0.629], [-3.777, 5.341, 0.629], [-5.036, 2.67, 0.629], [-3.777, 1.78, 0.629], [-5.036, 6.231, 0.629], [-1.259, 5.341, 0.629], [-2.518, 2.67, 0.629], [-1.259, 1.78, 0.629], [-2.518, 6.231, 0.629], [-6.294, 5.341, 0.629], [-7.553, 2.67, 0.629], [-6.294, 1.78, 0.629], [-7.553, 6.231, 0.629], [-2.518, 0.0, 1.888], [-3.777, 4.451, 1.888], [-2.518, 3.561, 1.888], [-3.777, 0.89, 1.888], [0.0, 0.0, 1.888], [-1.259, 4.451, 1.888], [0.0, 3.561, 1.888], [-1.259, 0.89, 1.888], [-5.036, 0.0, 1.888], [-6.294, 4.451, 1.888], [-5.036, 3.561, 1.888], [-6.294, 0.89, 1.888], [-1.259, 1.78, 3.147], [-2.518, 6.231, 3.147], [-1.259, 5.341, 3.147], [-2.518, 2.67, 3.147], [-6.294, 1.78, 3.147], [-7.553, 6.231, 3.147], [-6.294, 5.341, 3.147], [-7.553, 2.67, 3.147], [-3.777, 1.78, 3.147], [-5.036, 6.231, 3.147], [-3.777, 5.341, 3.147], [-5.036, 2.67, 3.147], [-3.776, 0.893, 4.408], [-5.034, 0.0, 4.408], [-2.518, 0.001, 4.406], [-1.259, 4.45, 4.406], [-1.259, 0.891, 4.405], [-3.775, 4.451, 4.408], [-0.001, -0.0, 4.405], [-2.518, 3.559, 4.406], [-6.295, 0.889, 4.406], [-6.294, 4.451, 4.406], [-5.035, 3.561, 4.408], [0.0, 3.56, 4.405], [-5.038, 6.229, 5.665], [-2.52, 6.23, 5.664], [-1.261, 1.782, 5.662], [-1.261, 5.342, 5.664], [-7.554, 6.23, 5.663], [-3.778, 1.783, 5.667], [-2.519, 2.67, 5.664], [-6.296, 1.781, 5.664], [-6.296, 5.342, 5.664], [-3.779, 5.343, 5.665], [-5.038, 2.669, 5.666], [-0.002, 2.67, 5.663], [-1.259, 4.451, 6.922], [-2.519, 3.56, 6.922], [-0.002, 7.119, 6.921], [-1.259, 0.891, 6.919], [-6.295, 0.888, 6.92], [-0.001, 3.56, 6.92], [-2.518, 7.121, 6.922], [-3.777, 4.452, 6.922], [-3.776, 0.89, 6.922], [-5.035, 7.121, 6.921], [-6.294, 4.449, 6.919], [-5.035, 3.561, 6.923], [-1.261, 5.345, 8.184], [-2.521, 2.666, 8.185], [-3.78, 1.782, 8.187], [-2.52, 6.226, 8.183], [-0.003, 6.227, 8.183], [-7.554, 2.666, 8.18], [-6.297, 5.344, 8.18], [-3.779, 5.344, 8.183], [-6.298, 1.78, 8.183], [-1.26, 1.783, 8.18], [-5.04, 2.665, 8.185], [-5.037, 6.226, 8.182], [-2.516, 0.016, 9.413], [-6.298, 4.428, 9.408], [-3.777, 0.864, 9.414], [-1.262, 4.43, 9.409], [-0.005, 3.576, 9.408], [-5.036, 3.583, 9.413], [-2.52, 3.578, 9.414], [-3.776, 4.435, 9.416], [-1.261, 0.873, 9.411], [-5.038, 0.015, 9.414], [-6.297, 0.87, 9.412], [-0.003, 0.021, 9.408], [-2.521, 6.543, 10.338], [-6.29, 5.021, 10.333], [-7.557, 2.988, 10.332], [-3.777, 1.456, 10.345], [-3.779, 5.019, 10.341], [-6.301, 1.454, 10.337], [-1.264, 5.018, 10.335], [-2.518, 2.996, 10.34], [-0.005, 6.559, 10.338], [-1.255, 1.46, 10.336], [-5.035, 6.55, 10.338], [-5.036, 2.99, 10.342], [-3.538, 1.358, 13.176], [-5.444, 3.264, 13.179], [-1.671, 6.824, 13.18], [-7.312, 4.919, 13.18], [-4.492, 5.872, 13.282], [-0.716, 2.312, 13.283], [-2.603, 4.092, 14.16], [-6.38, 0.532, 14.16], [-4.492, 2.313, 15.584], [-0.716, 5.873, 15.586], [-3.56, 6.766, 15.658], [-5.424, 4.981, 15.658], [-7.337, 3.205, 15.658], [-1.648, 1.42, 15.658], [-6.38, 0.532, 16.854], [-2.604, 4.093, 16.854], [-4.492, 5.873, 18.186], [-0.716, 2.313, 18.186], [-3.561, 1.415, 18.186], [-7.338, 4.976, 18.186], [-5.423, 3.21, 18.186], [-1.646, 6.771, 18.186], [-6.38, 0.532, 19.433], [-2.604, 4.093, 19.433], [-4.492, 2.313, 20.735], [-0.716, 5.873, 20.736], [-3.56, 6.776, 20.735], [-7.336, 3.216, 20.735], [-1.648, 1.41, 20.735], [-5.425, 4.97, 20.735], [-6.38, 0.532, 22.038], [-2.604, 4.093, 22.038], [-4.492, 5.873, 23.284], [-0.716, 2.313, 23.284], [-3.561, 1.415, 23.284], [-7.338, 4.976, 23.284], [-5.423, 3.21, 23.284], [-1.647, 6.771, 23.284], [-6.38, 0.533, 24.616], [-2.604, 4.093, 24.616]]}}, {"contact_face": "(100)", "contact_strains_percent": [3.8, -2.2], "area_angstrom2": 53.8, "formula": "C168H24Nb40Os14", "electron_barrier_eV": 4.86, "hole_barrier_eV": 0.44, "interface_energy_J_per_m2": 1.98, "k_mesh": [6, 4, 1], "largest_force_eV_per_angstrom": 0.184, "relaxation_settled": true, "thickest_mixed_layer_angstrom": 0.0, "contact_atoms": 54, "contact_atoms_over_3.6_angstrom_from_the_semiconductors": 54, "structure_from_the_learned_potential": {"lattice_angstrom": [[5.035, 0.0, 0.0], [0.0, 10.682, 0.0], [1.223, 1.877, 39.17]], "species": ["Nb", "Nb", "Nb", "Nb", "Os", "Os", "Nb", "Nb", "Os", "Os", "Nb", "Nb", "Nb", "Nb", "H", "H", "H", "H", "H", "H", "H", "H", "H", "H", "H", "H", "C", "C", "C", "C", "C", "C", "C", "C", "C", "C", "C", "C", "C", "C", "C", "C", "C", "C", "C", "C", "C", "C", "C", "C", "C", "C", "C", "C", "C", "C", "C", "C", "C", "C", "C", "C", "C", "C", "C", "C", "C", "C", "C", "C", "C", "C", "C", "C", "C", "C", "C", "C", "C", "C", "C", "C", "C", "C", "C", "C", "C", "C", "C", "C", "C", "C", "C", "C", "C", "C", "C", "C", "C", "C", "C", "C", "C", "C", "C", "C", "C", "C", "C", "C", "C", "C", "C", "C", "C", "C", "C", "C", "C", "C", "C", "C", "C", "C", "C", "C", "C", "C", "C", "C", "C", "C", "C", "C", "C", "C", "C", "C", "C", "C", "C", "C", "C", "C", "C", "C", "C", "C", "C", "C", "C", "C", "C", "C", "C", "C", "C", "C", "C", "C", "C", "C", "C", "C", "C", "C", "C", "C", "C", "C", "C", "C", "C", "C", "C", "C", "C", "C", "C", "C", "C", "C", "C", "C", "C", "C", "C", "C", "C", "C", "C", "C", "C", "C", "H", "H", "H", "H", "H", "H", "H", "H", "H", "H", "H", "H", "Nb", "Nb", "Nb", "Nb", "Os", "Os", "Nb", "Nb", "Os", "Os", "Nb", "Nb", "Nb", "Nb", "Nb", "Nb", "Os", "Os", "Nb", "Nb", "Nb", "Nb", "Nb", "Nb", "Nb", "Nb", "Os", "Os", "Nb", "Nb", "Nb", "Nb", "Os", "Os", "Nb", "Nb", "Nb", "Nb", "Nb", "Nb"], "cartesian_positions_angstrom": [[3.802, 1.191, -14.52], [1.289, 1.189, -14.522], [3.803, 6.533, -14.513], [1.288, 6.531, -14.515], [2.546, 3.859, -14.487], [2.545, 9.2, -14.481], [5.065, 3.854, -13.03], [5.063, 9.198, -13.026], [5.067, 1.202, -12.217], [5.067, 6.53, -12.196], [2.547, 5.186, -12.073], [2.545, 10.529, -12.073], [2.545, 7.857, -12.056], [2.547, 2.523, -12.071], [5.027, 6.548, -9.07], [2.527, 10.108, -9.073], [1.252, 8.582, -9.075], [1.259, 5.018, -9.071], [3.774, 5.027, -9.072], [2.528, 2.98, -9.061], [3.773, 8.579, -9.068], [5.042, 2.982, -9.064], [3.782, 1.464, -9.069], [5.044, 10.12, -9.081], [1.247, 1.471, -9.07], [2.506, 6.542, -9.062], [5.033, 7.142, -8.15], [5.036, 3.58, -8.149], [1.253, 7.996, -8.15], [3.78, 0.871, -8.151], [3.773, 7.992, -8.144], [2.519, 0.022, -8.147], [1.26, 4.43, -8.146], [3.776, 4.432, -8.151], [5.04, 0.022, -8.156], [1.26, 0.877, -8.152], [2.52, 3.585, -8.143], [2.511, 7.145, -8.145], [2.515, 9.789, -6.917], [1.254, 8.907, -6.922], [5.035, 6.225, -6.925], [5.033, 2.668, -6.923], [2.52, 2.667, -6.921], [3.774, 8.907, -6.918], [1.258, 5.342, -6.918], [2.515, 6.225, -6.923], [5.032, 9.794, -6.923], [3.777, 1.782, -6.923], [1.258, 1.787, -6.923], [3.775, 5.346, -6.924], [2.515, 0.003, -5.657], [5.041, 7.115, -5.664], [2.521, 7.123, -5.667], [3.784, 8.007, -5.664], [5.032, 3.558, -5.662], [2.517, 3.562, -5.662], [1.26, 8.009, -5.665], [1.256, 0.892, -5.664], [1.255, 4.449, -5.657], [3.772, 0.894, -5.661], [5.031, 0.005, -5.659], [3.776, 4.452, -5.663], [2.519, 9.791, -4.403], [2.522, 6.235, -4.407], [3.776, 8.9, -4.406], [-0.003, 2.67, -4.402], [5.038, 6.228, -4.403], [3.778, 5.341, -4.402], [1.262, 8.899, -4.405], [1.256, 1.782, -4.405], [1.264, 5.343, -4.402], [5.038, 9.788, -4.405], [2.514, 2.671, -4.402], [3.774, 1.783, -4.402], [0.0, 7.121, -3.147], [3.777, 4.451, -3.147], [0.0, 0.0, -3.147], [3.777, 8.011, -3.147], [0.0, 3.561, -3.147], [3.777, 0.89, -3.147], [2.518, 7.121, -3.147], [1.259, 4.451, -3.147], [2.518, 0.0, -3.147], [1.259, 8.011, -3.147], [2.518, 3.561, -3.147], [1.259, 0.89, -3.147], [1.259, 8.902, -1.888], [0.0, 6.231, -1.888], [1.259, 1.78, -1.888], [0.0, 9.792, -1.888], [1.259, 5.341, -1.888], [0.0, 2.67, -1.888], [3.777, 8.902, -1.888], [2.518, 6.231, -1.888], [3.777, 1.78, -1.888], [2.518, 9.792, -1.888], [3.777, 5.341, -1.888], [2.518, 2.67, -1.888], [2.518, 0.0, -0.629], [1.259, 8.011, -0.629], [2.518, 3.561, -0.629], [1.259, 0.89, -0.629], [2.518, 7.121, -0.629], [1.259, 4.451, -0.629], [0.0, 0.0, -0.629], [3.777, 8.011, -0.629], [0.0, 3.561, -0.629], [3.777, 0.89, -0.629], [0.0, 7.121, -0.629], [3.777, 4.451, -0.629], [3.777, 1.78, 0.629], [2.518, 9.792, 0.629], [3.777, 5.341, 0.629], [2.518, 2.67, 0.629], [3.777, 8.902, 0.629], [2.518, 6.231, 0.629], [1.259, 1.78, 0.629], [0.0, 9.792, 0.629], [1.259, 5.341, 0.629], [0.0, 2.67, 0.629], [1.259, 8.902, 0.629], [0.0, 6.231, 0.629], [0.0, 3.561, 1.888], [3.777, 0.89, 1.888], [0.0, 7.121, 1.888], [3.777, 4.451, 1.888], [0.0, 0.0, 1.888], [3.777, 8.011, 1.888], [2.518, 3.561, 1.888], [1.259, 0.89, 1.888], [2.518, 7.121, 1.888], [1.259, 4.451, 1.888], [2.518, 0.0, 1.888], [1.259, 8.011, 1.888], [1.259, 5.341, 3.147], [0.0, 2.67, 3.147], [1.259, 8.902, 3.147], [0.0, 6.231, 3.147], [1.259, 1.78, 3.147], [0.0, 9.792, 3.147], [3.777, 5.341, 3.147], [2.518, 2.67, 3.147], [3.777, 8.902, 3.147], [2.518, 6.231, 3.147], [3.777, 1.78, 3.147], [2.518, 9.792, 3.147], [5.043, 0.001, 4.403], [5.037, 3.563, 4.402], [2.526, -0.003, 4.404], [5.037, 7.126, 4.402], [2.519, 7.123, 4.403], [1.262, 4.452, 4.404], [2.522, 3.563, 4.404], [3.777, 8.012, 4.403], [3.779, 4.455, 4.406], [3.783, 0.887, 4.403], [1.268, 0.886, 4.4], [1.262, 8.013, 4.404], [1.26, 5.341, 5.664], [5.039, 9.793, 5.662], [2.526, 9.79, 5.663], [5.043, 2.672, 5.659], [5.037, 6.232, 5.658], [3.777, 5.344, 5.665], [3.784, 8.9, 5.662], [2.52, 2.67, 5.661], [1.264, 8.905, 5.662], [2.518, 6.234, 5.662], [1.263, 1.775, 5.66], [3.782, 1.784, 5.658], [1.273, 4.45, 6.924], [2.53, 3.564, 6.921], [3.79, 4.446, 6.922], [3.775, 8.009, 6.925], [5.05, 3.565, 6.919], [5.03, 0.001, 6.925], [2.514, 0.002, 6.923], [1.255, 0.884, 6.923], [5.036, 7.127, 6.919], [2.516, 7.125, 6.925], [1.259, 8.011, 6.921], [3.772, 0.887, 6.919], [5.039, 2.649, 8.143], [3.773, 8.924, 8.151], [2.518, 2.649, 8.146], [3.777, 1.804, 8.146], [3.786, 5.363, 8.146], [1.265, 5.358, 8.156], [5.044, 6.214, 8.149], [1.262, 1.8, 8.15], [5.036, 9.77, 8.154], [1.261, 8.919, 8.155], [2.524, 6.21, 8.152], [2.516, 9.775, 8.155], [5.048, 3.237, 9.064], [2.514, 3.244, 9.062], [1.268, 4.768, 9.075], [3.774, 1.207, 9.071], [3.774, 8.324, 9.071], [0.019, 6.806, 9.071], [2.522, 6.797, 9.077], [2.52, 10.368, 9.076], [3.792, 4.764, 9.069], [1.264, 1.224, 9.078], [5.04, 10.356, 9.079], [1.264, 8.333, 9.08], [3.771, 7.092, 12.042], [3.773, 1.747, 12.045], [3.771, 9.755, 12.044], [3.771, 4.425, 12.063], [1.254, 8.403, 12.167], [1.255, 3.07, 12.192], [1.257, 0.405, 13.004], [1.256, 5.745, 13.008], [3.773, 0.4, 14.457], [3.773, 5.741, 14.464], [2.514, 8.412, 14.491], [-0.006, 8.413, 14.491], [2.515, 3.07, 14.499], [-0.006, 3.071, 14.5], [1.251, 0.4, 15.695], [1.251, 5.744, 15.698], [1.254, 8.412, 17.036], [1.254, 3.07, 17.04], [3.77, 1.735, 17.017], [3.77, 7.079, 17.014], [3.769, 9.749, 17.016], [3.769, 4.409, 17.02], [1.252, 0.402, 18.281], [1.252, 5.744, 18.282], [2.511, 8.414, 19.572], [2.511, 3.072, 19.573], [3.769, 0.398, 19.573], [3.769, 5.741, 19.573], [-0.007, 8.415, 19.575], [-0.007, 3.073, 19.575], [1.25, 0.401, 20.868], [1.25, 5.744, 20.866], [1.252, 8.409, 22.108], [1.252, 3.067, 22.105], [3.769, 1.734, 22.127], [3.769, 7.077, 22.128], [3.767, 9.748, 22.135], [3.767, 4.407, 22.131], [1.25, 0.396, 23.452], [1.25, 5.739, 23.448]]}, "structure_relaxed_in_r2scan": {"lattice_angstrom": [[5.035, 0.0, 0.0], [0.0, 10.682, 0.0], [1.227, 1.889, 39.086]], "species": ["Nb", "Nb", "Nb", "Nb", "Os", "Os", "Nb", "Nb", "Os", "Os", "Nb", "Nb", "Nb", "Nb", "H", "H", "H", "H", "H", "H", "H", "H", "H", "H", "H", "H", "C", "C", "C", "C", "C", "C", "C", "C", "C", "C", "C", "C", "C", "C", "C", "C", "C", "C", "C", "C", "C", "C", "C", "C", "C", "C", "C", "C", "C", "C", "C", "C", "C", "C", "C", "C", "C", "C", "C", "C", "C", "C", "C", "C", "C", "C", "C", "C", "C", "C", "C", "C", "C", "C", "C", "C", "C", "C", "C", "C", "C", "C", "C", "C", "C", "C", "C", "C", "C", "C", "C", "C", "C", "C", "C", "C", "C", "C", "C", "C", "C", "C", "C", "C", "C", "C", "C", "C", "C", "C", "C", "C", "C", "C", "C", "C", "C", "C", "C", "C", "C", "C", "C", "C", "C", "C", "C", "C", "C", "C", "C", "C", "C", "C", "C", "C", "C", "C", "C", "C", "C", "C", "C", "C", "C", "C", "C", "C", "C", "C", "C", "C", "C", "C", "C", "C", "C", "C", "C", "C", "C", "C", "C", "C", "C", "C", "C", "C", "C", "C", "C", "C", "C", "C", "C", "C", "C", "C", "C", "C", "C", "C", "C", "C", "C", "C", "C", "C", "H", "H", "H", "H", "H", "H", "H", "H", "H", "H", "H", "H", "Nb", "Nb", "Nb", "Nb", "Os", "Os", "Nb", "Nb", "Os", "Os", "Nb", "Nb", "Nb", "Nb", "Nb", "Nb", "Os", "Os", "Nb", "Nb", "Nb", "Nb", "Nb", "Nb", "Nb", "Nb", "Os", "Os", "Nb", "Nb", "Nb", "Nb", "Os", "Os", "Nb", "Nb", "Nb", "Nb", "Nb", "Nb"], "cartesian_positions_angstrom": [[3.81, 1.18, -14.466], [1.275, 1.18, -14.466], [3.81, 6.523, -14.463], [1.274, 6.523, -14.463], [2.542, 3.851, -14.373], [2.542, 9.192, -14.369], [5.06, 3.852, -12.945], [5.06, 9.192, -12.942], [5.06, 1.186, -12.088], [5.06, 6.522, -12.081], [2.542, 5.275, -11.97], [2.542, 10.614, -11.968], [2.542, 7.767, -11.962], [2.543, 2.427, -11.97], [5.038, 6.555, -9.085], [2.519, 10.119, -9.084], [1.252, 8.578, -9.077], [1.251, 5.026, -9.085], [3.789, 5.024, -9.085], [2.516, 2.988, -9.079], [3.784, 8.576, -9.079], [5.037, 2.996, -9.079], [3.79, 1.463, -9.077], [5.034, 10.124, -9.078], [1.248, 1.461, -9.08], [2.519, 6.544, -9.08], [5.036, 7.138, -8.157], [5.037, 3.581, -8.157], [1.26, 7.991, -8.151], [3.78, 0.877, -8.152], [3.777, 7.992, -8.151], [2.519, 0.03, -8.153], [1.259, 4.436, -8.162], [3.778, 4.435, -8.161], [5.036, 0.023, -8.153], [1.258, 0.877, -8.154], [2.518, 3.586, -8.153], [2.518, 7.139, -8.155], [2.518, 9.789, -6.925], [1.258, 8.908, -6.926], [5.035, 6.228, -6.924], [5.037, 2.67, -6.925], [2.519, 2.668, -6.928], [3.778, 8.909, -6.926], [1.258, 5.346, -6.929], [2.517, 6.226, -6.926], [5.036, 9.791, -6.923], [3.779, 1.788, -6.924], [1.259, 1.788, -6.925], [3.776, 5.346, -6.929], [2.518, 0.004, -5.662], [5.035, 7.123, -5.663], [2.517, 7.122, -5.666], [3.776, 8.013, -5.665], [5.037, 3.565, -5.664], [2.518, 3.562, -5.665], [1.259, 8.013, -5.665], [1.26, 0.894, -5.663], [1.26, 4.455, -5.665], [3.776, 0.893, -5.663], [5.036, 0.003, -5.66], [3.777, 4.454, -5.665], [2.518, 9.793, -4.406], [2.518, 6.233, -4.406], [3.777, 8.903, -4.406], [-0.001, 2.674, -4.407], [5.036, 6.233, -4.406], [3.777, 5.342, -4.405], [1.26, 8.903, -4.405], [1.258, 1.782, -4.404], [1.259, 5.342, -4.406], [5.036, 9.793, -4.403], [2.517, 2.673, -4.406], [3.776, 1.782, -4.404], [0.0, 7.121, -3.147], [3.777, 4.451, -3.147], [0.0, 0.0, -3.147], [3.777, 8.011, -3.147], [0.0, 3.561, -3.147], [3.777, 0.89, -3.147], [2.518, 7.121, -3.147], [1.259, 4.451, -3.147], [2.518, 0.0, -3.147], [1.259, 8.011, -3.147], [2.518, 3.561, -3.147], [1.259, 0.89, -3.147], [1.259, 8.902, -1.888], [0.0, 6.231, -1.888], [1.259, 1.78, -1.888], [0.0, 9.792, -1.888], [1.259, 5.341, -1.888], [0.0, 2.67, -1.888], [3.777, 8.902, -1.888], [2.518, 6.231, -1.888], [3.777, 1.78, -1.888], [2.518, 9.792, -1.888], [3.777, 5.341, -1.888], [2.518, 2.67, -1.888], [2.518, 0.0, -0.629], [1.259, 8.011, -0.629], [2.518, 3.561, -0.629], [1.259, 0.89, -0.629], [2.518, 7.121, -0.629], [1.259, 4.451, -0.629], [0.0, 0.0, -0.629], [3.777, 8.011, -0.629], [0.0, 3.561, -0.629], [3.777, 0.89, -0.629], [0.0, 7.121, -0.629], [3.777, 4.451, -0.629], [3.777, 1.78, 0.629], [2.518, 9.792, 0.629], [3.777, 5.341, 0.629], [2.518, 2.67, 0.629], [3.777, 8.902, 0.629], [2.518, 6.231, 0.629], [1.259, 1.78, 0.629], [0.0, 9.792, 0.629], [1.259, 5.341, 0.629], [0.0, 2.67, 0.629], [1.259, 8.902, 0.629], [0.0, 6.231, 0.629], [0.0, 3.561, 1.888], [3.777, 0.89, 1.888], [0.0, 7.121, 1.888], [3.777, 4.451, 1.888], [0.0, 0.0, 1.888], [3.777, 8.011, 1.888], [2.518, 3.561, 1.888], [1.259, 0.89, 1.888], [2.518, 7.121, 1.888], [1.259, 4.451, 1.888], [2.518, 0.0, 1.888], [1.259, 8.011, 1.888], [1.259, 5.341, 3.147], [0.0, 2.67, 3.147], [1.259, 8.902, 3.147], [0.0, 6.231, 3.147], [1.259, 1.78, 3.147], [0.0, 9.792, 3.147], [3.777, 5.341, 3.147], [2.518, 2.67, 3.147], [3.777, 8.902, 3.147], [2.518, 6.231, 3.147], [3.777, 1.78, 3.147], [2.518, 9.792, 3.147], [5.038, -0.001, 4.406], [5.033, 3.56, 4.406], [2.52, -0.001, 4.406], [5.037, 7.121, 4.408], [2.519, 7.121, 4.406], [1.256, 4.451, 4.407], [2.515, 3.56, 4.407], [3.778, 8.012, 4.406], [3.774, 4.451, 4.406], [3.78, 0.89, 4.407], [1.261, 0.89, 4.405], [1.26, 8.012, 4.405], [1.259, 5.341, 5.666], [5.037, 9.791, 5.666], [2.518, 9.792, 5.665], [5.034, 2.67, 5.665], [5.036, 6.231, 5.666], [3.776, 5.342, 5.665], [3.777, 8.902, 5.664], [2.518, 2.67, 5.665], [1.261, 8.9, 5.663], [2.517, 6.232, 5.666], [1.259, 1.779, 5.664], [3.776, 1.78, 5.666], [1.26, 4.447, 6.928], [2.519, 3.565, 6.929], [3.778, 4.447, 6.93], [3.778, 8.011, 6.929], [5.037, 3.565, 6.928], [5.036, 0.003, 6.93], [2.517, 0.002, 6.929], [1.259, 0.886, 6.929], [5.036, 7.127, 6.927], [2.518, 7.129, 6.928], [1.258, 8.01, 6.929], [3.776, 0.885, 6.93], [5.039, 2.652, 8.157], [3.776, 8.926, 8.157], [2.517, 2.652, 8.159], [3.777, 1.804, 8.159], [3.778, 5.365, 8.158], [1.26, 5.358, 8.161], [5.039, 6.214, 8.16], [1.26, 1.797, 8.159], [5.037, 9.773, 8.159], [1.259, 8.92, 8.16], [2.516, 6.214, 8.159], [2.516, 9.774, 8.161], [5.048, 3.235, 9.084], [2.506, 3.236, 9.085], [1.258, 4.771, 9.084], [3.777, 1.208, 9.086], [3.775, 8.335, 9.082], [0.014, 6.806, 9.083], [2.505, 6.804, 9.083], [2.506, 10.362, 9.086], [3.779, 4.766, 9.082], [1.262, 1.214, 9.083], [5.048, 10.36, 9.083], [1.26, 8.339, 9.088], [3.77, 7.167, 12.003], [3.77, 1.825, 12.002], [3.769, 9.659, 12.004], [3.77, 4.319, 12.007], [1.252, 8.405, 12.119], [1.252, 3.069, 12.122], [1.252, 0.398, 12.979], [1.252, 5.74, 12.982], [3.77, 0.4, 14.408], [3.77, 5.741, 14.41], [2.502, 8.411, 14.502], [0.002, 8.411, 14.502], [2.502, 3.069, 14.503], [0.002, 3.069, 14.503], [1.252, 0.399, 15.664], [1.252, 5.741, 15.664], [1.252, 8.411, 17.021], [1.252, 3.07, 17.022], [3.77, 1.729, 17.009], [3.77, 7.07, 17.009], [3.77, 9.752, 17.009], [3.769, 4.411, 17.01], [1.252, 0.399, 18.259], [1.252, 5.74, 18.259], [2.51, 8.411, 19.563], [2.51, 3.07, 19.562], [3.77, 0.399, 19.563], [3.77, 5.74, 19.563], [-0.006, 8.411, 19.563], [-0.006, 3.07, 19.562], [1.252, 0.399, 20.866], [1.252, 5.74, 20.866], [1.252, 8.411, 22.104], [1.252, 3.07, 22.103], [3.769, 1.728, 22.115], [3.769, 7.07, 22.116], [3.769, 9.752, 22.116], [3.769, 4.411, 22.115], [1.252, 0.399, 23.461], [1.252, 5.741, 23.46]]}}, {"contact_face": "(110)", "contact_strains_percent": [-2.2, -2.2], "area_angstrom2": 35.9, "formula": "C120H16Nb20Os6", "electron_barrier_eV": 4.43, "hole_barrier_eV": 0.87, "interface_energy_J_per_m2": 1.93, "k_mesh": [6, 4, 1], "largest_force_eV_per_angstrom": 0.249, "relaxation_settled": true, "thickest_mixed_layer_angstrom": 0.0, "contact_atoms": 26, "contact_atoms_over_3.6_angstrom_from_the_semiconductors": 22, "structure_from_the_learned_potential": {"lattice_angstrom": [[5.035, 0.0, 0.0], [0.0, 7.121, 0.0], [-0.031, 0.045, 35.331]], "species": ["Nb", "Nb", "Os", "Os", "Nb", "Nb", "Nb", "Nb", "H", "H", "H", "H", "H", "H", "H", "H", "C", "C", "C", "C", "C", "C", "C", "C", "C", "C", "C", "C", "C", "C", "C", "C", "C", "C", "C", "C", "C", "C", "C", "C", "C", "C", "C", "C", "C", "C", "C", "C", "C", "C", "C", "C", "C", "C", "C", "C", "C", "C", "C", "C", "C", "C", "C", "C", "C", "C", "C", "C", "C", "C", "C", "C", "C", "C", "C", "C", "C", "C", "C", "C", "C", "C", "C", "C", "C", "C", "C", "C", "C", "C", "C", "C", "C", "C", "C", "C", "C", "C", "C", "C", "C", "C", "C", "C", "C", "C", "C", "C", "C", "C", "C", "C", "C", "C", "C", "C", "C", "C", "C", "C", "C", "C", "C", "C", "C", "C", "C", "C", "C", "C", "C", "C", "C", "C", "C", "C", "H", "H", "H", "H", "H", "H", "H", "H", "Nb", "Nb", "Nb", "Nb", "Os", "Os", "Nb", "Nb", "Nb", "Nb", "Nb", "Nb", "Os", "Os", "Nb", "Nb", "Nb", "Nb"], "cartesian_positions_angstrom": [[1.278, 2.039, -14.256], [3.798, 3.863, -14.254], [1.276, 4.778, -13.287], [3.792, 1.12, -13.284], [1.278, 0.189, -12.419], [3.796, 5.708, -12.415], [2.528, 2.964, -11.67], [5.039, 2.936, -11.663], [2.528, 2.99, -9.086], [-0.008, 6.556, -9.075], [5.031, 2.988, -9.082], [1.26, 1.455, -9.07], [2.513, 6.555, -9.075], [3.772, 1.456, -9.068], [1.254, 5.032, -9.073], [3.773, 5.035, -9.061], [-0.006, 0.017, -8.147], [1.254, 4.437, -8.152], [2.513, 0.017, -8.148], [1.254, 0.866, -8.144], [3.772, 4.437, -8.143], [3.771, 0.867, -8.143], [2.513, 3.586, -8.147], [-0.004, 3.588, -8.145], [1.257, 1.785, -6.921], [2.515, 2.665, -6.923], [-0.002, 2.664, -6.92], [3.774, 1.785, -6.92], [-0.004, 6.225, -6.92], [2.514, 6.225, -6.919], [3.773, 5.345, -6.917], [1.254, 5.344, -6.919], [-0.002, 3.562, -5.66], [3.774, 0.891, -5.661], [1.256, 0.893, -5.66], [-0.002, 0.001, -5.663], [2.513, 7.124, -5.662], [2.515, 3.562, -5.663], [3.774, 4.453, -5.659], [1.256, 4.453, -5.659], [3.774, 1.781, -4.403], [-0.002, 2.668, -4.402], [1.257, 1.781, -4.402], [-0.002, 6.232, -4.403], [3.775, 5.341, -4.401], [2.518, 6.234, -4.404], [2.515, 2.669, -4.404], [1.258, 5.343, -4.401], [0.0, 0.0, -3.147], [3.777, 4.451, -3.147], [0.0, 3.561, -3.147], [3.777, 0.89, -3.147], [2.518, 0.0, -3.147], [1.259, 4.451, -3.147], [2.518, 3.561, -3.147], [1.259, 0.89, -3.147], [1.259, 1.78, -1.888], [0.0, 6.231, -1.888], [1.259, 5.341, -1.888], [0.0, 2.67, -1.888], [3.777, 1.78, -1.888], [2.518, 6.231, -1.888], [3.777, 5.341, -1.888], [2.518, 2.67, -1.888], [2.518, 3.561, -0.629], [1.259, 0.89, -0.629], [2.518, 0.0, -0.629], [1.259, 4.451, -0.629], [0.0, 3.561, -0.629], [3.777, 0.89, -0.629], [0.0, 0.0, -0.629], [3.777, 4.451, -0.629], [3.777, 5.341, 0.629], [2.518, 2.67, 0.629], [3.777, 1.78, 0.629], [2.518, 6.231, 0.629], [1.259, 5.341, 0.629], [0.0, 2.67, 0.629], [1.259, 1.78, 0.629], [0.0, 6.231, 0.629], [0.0, 0.0, 1.888], [3.777, 4.451, 1.888], [0.0, 3.561, 1.888], [3.777, 0.89, 1.888], [2.518, 0.0, 1.888], [1.259, 4.451, 1.888], [2.518, 3.561, 1.888], [1.259, 0.89, 1.888], [1.259, 1.78, 3.147], [0.0, 6.231, 3.147], [1.259, 5.341, 3.147], [0.0, 2.67, 3.147], [3.777, 1.78, 3.147], [2.518, 6.231, 3.147], [3.777, 5.341, 3.147], [2.518, 2.67, 3.147], [3.778, 4.454, 4.405], [-0.001, -0.002, 4.404], [5.035, 3.561, 4.404], [2.517, -0.002, 4.406], [2.521, 3.561, 4.406], [3.776, 0.893, 4.407], [1.258, 0.891, 4.404], [1.26, 4.451, 4.405], [2.518, 6.232, 5.666], [3.776, 5.345, 5.663], [5.035, 2.674, 5.665], [3.775, 1.785, 5.666], [5.036, 6.232, 5.665], [2.515, 2.672, 5.666], [1.256, 1.783, 5.661], [1.26, 5.343, 5.665], [3.776, 0.894, 6.925], [2.516, 3.565, 6.923], [2.518, 0.004, 6.922], [5.035, 0.005, 6.922], [3.775, 4.456, 6.922], [5.033, 3.564, 6.924], [1.259, 0.895, 6.921], [1.256, 4.455, 6.925], [2.518, 2.672, 8.181], [3.774, 1.787, 8.182], [1.259, 1.788, 8.178], [5.033, 2.67, 8.182], [2.515, 6.231, 8.183], [3.776, 5.35, 8.182], [5.036, 6.232, 8.182], [1.257, 5.346, 8.186], [3.776, 4.433, 9.406], [1.257, 0.881, 9.41], [2.515, 0.029, 9.405], [3.774, 0.879, 9.413], [2.518, 3.582, 9.41], [5.034, 3.581, 9.411], [1.258, 4.435, 9.41], [5.034, 0.028, 9.408], [1.255, 1.484, 10.323], [3.769, 1.48, 10.328], [2.518, 2.992, 10.333], [1.251, 5.03, 10.33], [3.775, 5.021, 10.331], [2.511, 6.541, 10.336], [5.027, 2.991, 10.334], [0.009, 6.54, 10.338], [-0.005, 6.558, 12.958], [2.506, 6.551, 12.956], [1.252, 2.19, 13.705], [3.769, 3.794, 13.709], [1.248, 4.722, 14.573], [3.764, 1.262, 14.574], [1.248, 0.346, 15.545], [3.767, 5.64, 15.546], [2.511, 2.995, 16.453], [5.027, 2.991, 16.455], [1.248, 5.687, 17.395], [3.766, 0.3, 17.4], [3.766, 4.773, 18.309], [1.249, 1.211, 18.311], [1.247, 3.862, 19.222], [3.765, 2.127, 19.227], [2.51, 6.558, 20.168], [5.028, 6.553, 20.169]]}, "structure_relaxed_in_r2scan": {"lattice_angstrom": [[5.035, 0.0, 0.0], [0.0, 7.121, 0.0], [-0.027, 0.048, 35.374]], "species": ["Nb", "Nb", "Os", "Os", "Nb", "Nb", "Nb", "Nb", "H", "H", "H", "H", "H", "H", "H", "H", "C", "C", "C", "C", "C", "C", "C", "C", "C", "C", "C", "C", "C", "C", "C", "C", "C", "C", "C", "C", "C", "C", "C", "C", "C", "C", "C", "C", "C", "C", "C", "C", "C", "C", "C", "C", "C", "C", "C", "C", "C", "C", "C", "C", "C", "C", "C", "C", "C", "C", "C", "C", "C", "C", "C", "C", "C", "C", "C", "C", "C", "C", "C", "C", "C", "C", "C", "C", "C", "C", "C", "C", "C", "C", "C", "C", "C", "C", "C", "C", "C", "C", "C", "C", "C", "C", "C", "C", "C", "C", "C", "C", "C", "C", "C", "C", "C", "C", "C", "C", "C", "C", "C", "C", "C", "C", "C", "C", "C", "C", "C", "C", "C", "C", "C", "C", "C", "C", "C", "C", "H", "H", "H", "H", "H", "H", "H", "H", "Nb", "Nb", "Nb", "Nb", "Os", "Os", "Nb", "Nb", "Nb", "Nb", "Nb", "Nb", "Os", "Os", "Nb", "Nb", "Nb", "Nb"], "cartesian_positions_angstrom": [[1.28, 2.023, -14.28], [3.798, 3.851, -14.28], [1.282, 4.739, -13.285], [3.798, 1.138, -13.29], [1.266, 0.197, -12.462], [3.782, 5.68, -12.464], [2.542, 2.917, -11.658], [5.062, 2.954, -11.667], [2.521, 2.982, -9.085], [0.001, 6.553, -9.081], [5.035, 2.985, -9.086], [1.258, 1.455, -9.083], [2.516, 6.552, -9.079], [3.779, 1.457, -9.088], [1.262, 5.02, -9.076], [3.775, 5.019, -9.078], [-0.0, 0.019, -8.157], [1.259, 4.434, -8.153], [2.517, 0.019, -8.156], [1.258, 0.873, -8.154], [3.776, 4.436, -8.152], [3.776, 0.874, -8.16], [2.518, 3.584, -8.154], [-0.0, 3.586, -8.155], [1.26, 1.786, -6.928], [2.519, 2.669, -6.927], [-0.0, 2.668, -6.929], [3.776, 1.784, -6.931], [-0.0, 6.23, -6.925], [2.519, 6.228, -6.925], [3.778, 5.344, -6.922], [1.259, 5.348, -6.922], [-0.001, 3.563, -5.666], [3.776, 0.896, -5.666], [1.258, 0.896, -5.666], [-0.001, 0.004, -5.666], [2.517, 7.125, -5.666], [2.517, 3.563, -5.663], [3.775, 4.454, -5.662], [1.259, 4.453, -5.665], [3.779, 1.782, -4.404], [0.003, 2.673, -4.407], [1.26, 1.78, -4.403], [-0.0, 6.234, -4.408], [3.776, 5.343, -4.404], [2.517, 6.234, -4.407], [2.519, 2.672, -4.406], [1.258, 5.342, -4.405], [0.0, 0.0, -3.147], [3.777, 4.451, -3.147], [0.0, 3.561, -3.147], [3.777, 0.89, -3.147], [2.518, 0.0, -3.147], [1.259, 4.451, -3.147], [2.518, 3.561, -3.147], [1.259, 0.89, -3.147], [1.259, 1.78, -1.888], [0.0, 6.231, -1.888], [1.259, 5.341, -1.888], [0.0, 2.67, -1.888], [3.777, 1.78, -1.888], [2.518, 6.231, -1.888], [3.777, 5.341, -1.888], [2.518, 2.67, -1.888], [2.518, 3.561, -0.629], [1.259, 0.89, -0.629], [2.518, 0.0, -0.629], [1.259, 4.451, -0.629], [0.0, 3.561, -0.629], [3.777, 0.89, -0.629], [0.0, 0.0, -0.629], [3.777, 4.451, -0.629], [3.777, 5.341, 0.629], [2.518, 2.67, 0.629], [3.777, 1.78, 0.629], [2.518, 6.231, 0.629], [1.259, 5.341, 0.629], [0.0, 2.67, 0.629], [1.259, 1.78, 0.629], [0.0, 6.231, 0.629], [0.0, 0.0, 1.888], [3.777, 4.451, 1.888], [0.0, 3.561, 1.888], [3.777, 0.89, 1.888], [2.518, 0.0, 1.888], [1.259, 4.451, 1.888], [2.518, 3.561, 1.888], [1.259, 0.89, 1.888], [1.259, 1.78, 3.147], [0.0, 6.231, 3.147], [1.259, 5.341, 3.147], [0.0, 2.67, 3.147], [3.777, 1.78, 3.147], [2.518, 6.231, 3.147], [3.777, 5.341, 3.147], [2.518, 2.67, 3.147], [3.778, 4.452, 4.404], [0.002, 0.001, 4.405], [5.036, 3.564, 4.402], [2.519, 0.001, 4.406], [2.518, 3.565, 4.402], [3.778, 0.892, 4.405], [1.26, 0.892, 4.406], [1.259, 4.453, 4.405], [2.518, 6.231, 5.665], [3.778, 5.341, 5.663], [5.034, 2.674, 5.66], [3.775, 1.783, 5.663], [5.036, 6.232, 5.665], [2.517, 2.674, 5.659], [1.258, 1.784, 5.663], [1.259, 5.341, 5.664], [3.776, 0.892, 6.921], [2.518, 3.559, 6.922], [2.516, 0.004, 6.921], [5.034, 0.0, 6.924], [3.777, 4.451, 6.921], [5.037, 3.56, 6.922], [1.256, 0.893, 6.919], [1.26, 4.453, 6.923], [2.516, 2.668, 8.185], [3.776, 1.786, 8.179], [1.257, 1.785, 8.178], [5.035, 2.67, 8.184], [2.52, 6.232, 8.184], [3.778, 5.345, 8.182], [5.037, 6.228, 8.187], [1.262, 5.346, 8.184], [3.777, 4.433, 9.408], [1.258, 0.882, 9.411], [2.517, 0.031, 9.407], [3.777, 0.88, 9.416], [2.517, 3.58, 9.414], [5.034, 3.576, 9.417], [1.256, 4.431, 9.41], [5.036, 0.031, 9.407], [1.254, 1.472, 10.332], [3.776, 1.472, 10.335], [2.512, 2.987, 10.333], [1.253, 5.015, 10.336], [3.775, 5.017, 10.335], [2.517, 6.553, 10.339], [5.033, 2.984, 10.338], [0.003, 6.55, 10.338], [-0.005, 6.536, 12.927], [2.515, 6.55, 12.929], [1.245, 2.169, 13.727], [3.763, 3.802, 13.724], [1.25, 4.747, 14.554], [3.768, 1.227, 14.549], [1.25, 0.339, 15.543], [3.768, 5.633, 15.544], [2.508, 2.987, 16.453], [5.025, 2.987, 16.454], [1.249, 5.668, 17.389], [3.766, 0.306, 17.387], [3.767, 4.768, 18.318], [1.249, 1.207, 18.318], [1.25, 3.867, 19.248], [3.768, 2.107, 19.248], [2.506, 6.548, 20.183], [5.024, 6.548, 20.184]]}}], "notes_on_the_results": {"notes": ["at hole barriers under 0.59 eV the Fermi level is inside r²SCAN's own valence band, whose holes may hold the barrier up", "the search could add or remove atoms at the chemical potentials given, as if from a reservoir, and the interface energy includes what that gained; had the two crystals been their only source, with pure elements left over, the same cells would give 2.00 J/m², or less if those elements reacted in turn"]}, "run_times": ["structure search with the learned potential PET-MAD, 3 runs (162 to 246 atoms): 1,197 to 2,308 s each on 16 vCPUs (AMD EPYC).", "r²SCAN relaxation in our DFT code, 3 runs (162 to 246 atoms): 218 to 1,476 s each on 16 vCPUs (AMD EPYC, Intel Xeon).", "r²SCAN single point in our DFT code, 3 runs (162 to 246 atoms): 304 to 1,560 s each on 16 vCPUs (AMD EPYC, Intel Xeon)."]}